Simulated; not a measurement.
{"formula": "PtGa2Al6", "space_group": "Immm", "property": "electric field gradients and quadrupole couplings", "method": {"name": "r²SCAN", "program": "dft", "known_error": "These runs use's own PAW data, which differ from the ground state's."}, "notes": ["The gradients are for atoms at rest. Vzz is the tensor's principal value of largest size. A coupling is the size of eQVzz/h, for the isotope's tabulated quadrupole moment Q (Stone, IAEA, INDC(NDS)-0833, 2021). A site's number counts its element's sites in the structure's order.", "Spin–orbit coupling is left out, which can move the gradients at and beside Pt. In our tests it moved some heavy elements' by next to nothing, and Bi's in Bi₂Se₃ by over half.", "We haven't compared a gradient at Pt with measurement, so the known error doesn't cover it."], "caution": "Some of these results are doubtful; see the notes after them.", "structure": {"cell": {"a": 4.3, "b": 5.915, "c": 12.646}, "sites": [["Pt", "2a", 0, 0, 0], ["Ga", "4i", 0, 0, 0.332], ["Al", "4h", 0, 0.2629, 0.5], ["Al", "8l", 0, 0.2479, 0.1614]], "relaxed_in": "r²SCAN", "starting_structure": "a calculated one from the Alexandria database"}, "values": {"sites": {"Pt": {"Vzz_1e21_V_per_m2": -3.69, "asymmetry": 0.35, "Vzz_axis": "along a"}, "Ga": {"Vzz_1e21_V_per_m2": 2.05, "asymmetry": 0.22, "isotope": "69Ga", "quadrupole_coupling_size_MHz": 8.49, "highest_NQR_line_MHz": 4.28}, "Al1": {"Vzz_1e21_V_per_m2": -2.28, "asymmetry": 0.84, "isotope": "27Al", "quadrupole_coupling_size_MHz": 8.09, "highest_NQR_line_MHz": 2.2}, "Al2": {"Vzz_1e21_V_per_m2": -2.33, "asymmetry": 0.2, "isotope": "27Al", "quadrupole_coupling_size_MHz": 8.27, "highest_NQR_line_MHz": 2.46}}}, "ground_state": {"method": "r²SCAN", "program": "dft", "energy_above_hull_meV_per_atom": 24, "magnetic_order": "none"}, "notes_on_the_results": {"notes": ["By Löwdin's projections in the DFT code, Pt's d orbitals hold 8.99 electrons, and dxy + dx²−y² − (dxz + dyz)/2 − dz² is 0.00, with z along the axis of Vzz. These counts move charge from anions to cations, so they compare only between sites with like neighbours, and to about 0.03 electron. A positive imbalance makes Vzz more positive, but uneven p orbitals, which aren't counted, often outweigh it.", "The gradient at Pt is what is left of large parts that cancel.", "At Ga, Al1 and Al2, a coarser mesh of k-points may change the gradient by up to a quarter, or by 0.04 × 10²¹ V/m² where it is small.", "Where the asymmetry is near 1, Vzz's sign and axis say little."]}, "run_times": {"this_property": ["r²SCAN single point with electric field gradients (9 atoms, 2,560 k-points): 1.8 min on 4 vCPUs (Intel Xeon).", "r²SCAN single point with electric field gradients on a coarser k-mesh as a check (9 atoms, 1,125 k-points): 59 s on 4 vCPUs (Intel Xeon).", "r²SCAN single point (9 atoms, 560 k-points): 17 s on 4 vCPUs (AMD EPYC).", "Together these used 12 vCPU-minutes."]}}